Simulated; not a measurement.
{"formula": "NiBr2F8", "space_group": "P-1", "property": "orbital make-up of the electronic states", "method": {"name": "r²SCAN+rVV10, with Löwdin's projections of the states", "program": "our DFT code", "known_error": "In our tests on 61 crystals, our DFT code and VASP agreed within 0.05 eV on a centre and 1 point on a share nine times in ten, but another choice of orbitals often changes a share by 10 to 60% of itself, and typically moves a centre by 0.1 eV, or by 0.3 for an early metal's d and 0.7 for a metal's p."}, "notes": ["Our DFT code projects the states on free atoms' orbitals, made orthogonal by Löwdin's method, and our own script averages over energy, so counts and shares are approximate.", "A shell's centre is the mean energy of the middle 80% of its filled states, over all its element's atoms, and its marks are the means around their 10% and 90% points. Its count includes its share of the bonds, so a formally empty shell has one too.", "What a shell has below the lowest energy that is counted, as in the 2s bands of N, O and F, is left out, so its count can be short.", "Energies are from the valence-band top, and states are counted down to −12 eV. A shell may have gaps between its marks, so its centre is a mean and needn't be a level. Weight in a distant band can pull a mark far out, and the centre too.", "The shares of the highest filled and the lowest empty state are means over any states that are degenerate with them. Those within 0.3 eV can differ, since a flatter band nearby can outweigh that state.", "The rest of the states lies in shells that aren't named, such as most elements' outer s, or in no orbital, as between the atoms. Most metals' empty p shells aren't projected on, so their neighbours' counts and shares take in part of that weight.", "These states are calculated without spin–orbit coupling, which would split Br 4p.", "The remaining notes are on the crystal's structure and ground state.", "Without a U, the gap in r²SCAN+rVV10 of a compound with moments on an open d shell can be several times too narrow.", "r²SCAN+rVV10 can choose the wrong magnetic order, or give one to a crystal that really has none."], "caution": "The crystal's structure or ground state is in some doubt; see the notes after the results.", "structure": {"cell": {"a": 5.591, "b": 5.675, "c": 5.98, "alpha": 79.13, "beta": 70.06, "gamma": 69.91}, "sites": [["Ni", "1a", 0, 0, 0], ["Br", "2i", 0.428, 0.8123, 0.2437], ["F", "2i", 0.1238, 0.1314, 0.206], ["F", "2i", 0.1943, 0.6739, 0.1793], ["F", "2i", 0.3278, 1.0158, 0.7306], ["F", "2i", 0.337, 0.4925, 0.7329]], "relaxed_in": "r²SCAN+rVV10", "starting_structure": "a calculated one from the Alexandria database"}, "values": {"filled_shells": {"Ni 3d": {"electrons_per_atom": 8.2, "centre_eV": -1.25, "lower_mark_eV": -4.5, "upper_mark_eV": -0.1}, "Br 4p": {"electrons_per_atom": 3.3, "centre_eV": -4.45, "lower_mark_eV": -7.4, "upper_mark_eV": -0.5}, "F 2p": {"electrons_per_atom": 5.4, "centre_eV": -3.82, "lower_mark_eV": -6.5, "upper_mark_eV": -1.9}}, "shares_within_0.3_eV_of_the_valence_band_top_percent": {"Ni 3d": 71, "F 2p": 19, "Br 4p": 9, "the rest": 1}, "shares_within_0.3_eV_of_the_conduction_band_bottom_percent": {"Br 4p": 40, "Ni 3d": 28, "F 2p": 26, "the rest": 5}, "shares_of_the_highest_filled_state_percent": {"Ni 3d": 67, "F 2p": 23, "Br 4p": 9, "the rest": 1}, "shares_of_the_lowest_empty_state_percent": {"Br 4p": 40, "Ni 3d": 30, "F 2p": 24, "the rest": 5}}, "ground_state": {"method": "r²SCAN+rVV10", "program": "our DFT code", "energy_above_hull_meV_per_atom": 90, "magnetic_order": "antiferromagnetic", "kind_of_order_is_decided_in_this_method": false}, "notes_on_the_results": {"notes": ["The remaining notes are on the crystal's structure and ground state.", "The magnetic order is undecided, since the lowest states are too close to rank with confidence.", "The gap depends on the order: in r²SCAN+rVV10 and on the same k-points, another state, with a net moment of 2.0 μB per formula unit, has a gap that is 0.17 eV narrower."]}, "run_times": {"this_property": ["Our DFT code, r²SCAN+rVV10 single point with density of states (22 atoms, 60 k-points, 630-point k-mesh for the density of states, spin-polarised): 2.2 min on 16 vCPUs (Intel Xeon)."]}}